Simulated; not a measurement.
{"formula": "FePtAl2", "space_group": "P4/mmm", "property": "electric field gradients and quadrupole couplings", "method": {"name": "r²SCAN", "program": "dft", "known_error": "These runs use the DFT code's usual PAW data, as the ground state did."}, "notes": ["The gradients are for atoms at rest. Vzz is the tensor's principal value of largest size. A coupling is the size of eQVzz/h, for the isotope's tabulated quadrupole moment Q (Stone, IAEA, INDC(NDS)-0833, 2021).", "Spin–orbit coupling is left out, which can move the gradients at and beside Pt. In our tests it moved some heavy elements' by next to nothing, and Bi's in Bi₂Se₃ by over half.", "We haven't compared a gradient at Pt with measurement, so the known error doesn't cover it.", "The gradients are those of the magnetic state, whose order, uneven filling of the orbitals or slight distortion can give a site a gradient or an asymmetry that the structure's symmetry forbids. Where it makes a site's atoms differ, the largest is given. An NQR line leaves out the hyperfine field of that order, which would split it.", "The remaining notes are on the crystal's structure and ground state.", "r²SCAN puts the magnetic metals Cr, Fe and Co too low in energy beside many of their compounds, so one that has been made can seem unstable, most of all where that element is among its competing phases.", "r²SCAN can give a metal moments that are too large, or that the real one lacks, and can choose the wrong order."], "caution": "Some of these results are doubtful; see the notes after them.", "structure": {"cell": {"a": 3.994, "c": 3.394}, "sites": [["Fe", "1a", 0, 0, 0], ["Pt", "1c", 0.5, 0.5, 0], ["Al", "2e", 0, 0.5, 0.5]], "relaxed_in": "r²SCAN", "starting_structure": "a calculated one from the Alexandria database"}, "values": {"sites": {"Fe": {"Vzz_1e21_V_per_m2": -5.97, "asymmetry": 0.0}, "Pt": {"Vzz_1e21_V_per_m2": 22.8, "asymmetry": 0.0, "Vzz_axis": "along c"}, "Al": {"Vzz_1e21_V_per_m2": -0.44, "asymmetry": 0.66, "isotope": "27Al", "quadrupole_coupling_size_MHz": 1.55, "highest_NQR_line_MHz": 0.433}}}, "ground_state": {"method": "r²SCAN", "program": "dft", "energy_above_hull_meV_per_atom": 99, "magnetic_order": "ferromagnetic"}, "notes_on_the_results": {"notes": ["By Löwdin's projections in the DFT code, Pt's d orbitals hold 9.06 electrons, and dxy + dx²−y² − (dxz + dyz)/2 − dz² is −0.06, with z along the axis of Vzz. These counts move charge from anions to cations, so they compare only between sites with like neighbours, and to about 0.03 electron. A positive imbalance makes Vzz more positive, but uneven p orbitals, which aren't counted, often outweigh it.", "The gradient at Pt is what is left of large parts that cancel.", "At Fe and Al, a coarser mesh of k-points may change the gradient by up to a quarter, or by 0.04 × 10²¹ V/m² where it is small.", "The remaining notes are on the crystal's structure and ground state.", "Another structure of this formula, one built by analogy with a form of RuPtAl₂, in space group Fm-3m, lies 24 meV per atom below the crystal."]}, "run_times": {"this_property": ["r²SCAN single point with electric field gradients (4 atoms, 18,032 k-points, spin-polarised): 4.0 min on 4 vCPUs (Intel Xeon).", "r²SCAN single point with electric field gradients on a coarser k-mesh as a check (4 atoms, 7,200 k-points, spin-polarised): 2.1 min on 4 vCPUs (Intel Xeon).", "r²SCAN single point (4 atoms, 3,744 k-points, spin-polarised): 51 s on 4 vCPUs (AMD EPYC).", "Together these used 28 vCPU-minutes."]}}